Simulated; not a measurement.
{"material": "amorphous SiO₂/largely crystalline HfO₂ with an oxide layer of 75% Lu and 25% La", "family": "dipole layers between amorphous silica and largely crystalline hafnia", "design": {"dopant": "La", "codopant": "Lu", "share": 75}, "added_cations_1e14_per_cm2": {"La": 1.81, "Lu": 5.44}, "method": "Learned potentials made this structure. NEP89 quenched the two films, and PET-MAD relaxed them, and then, with every mass set to 25 u, melted the middle of the stack at 5000 K, held it at 3200 K for 4.5 ps, cooled it to 1400 K in 9 ps and then to 100 K, and relaxed it. r²SCAN at 500 eV (PAW, Γ point, dipole correction) then relaxed it for up to 12 steps, towards 0.12 eV/Å. Atoms tagged 0 stayed where the potentials put them, and those tagged 2 moved as one body. The undoped stacks' and crystalline oxides' values were calculated beforehand in the DFT code, with the same PAW files. A threshold shift is the vacuum step of a blank, which is the same stack with a layer of HfO₂, less this stack's.", "check_against_measurements": "This method missed its check: for six elements, differences between mean shifts were 0.32 V off, where 0.25 was allowed and predicting no change gives 0.44. That supports a large change's direction, and not its size. The other quantities are unchecked. No measured shift was compared for Lu.", "limits": "There is no silicon channel, gate metal or fixed charge, and the layer was put at the interface by hand. The potentials have no explicit long-range electrostatics. PET-MAD's energies favour large dipoles more than r²SCAN's do, so it probably exaggerates differences between layers. The slab's free faces can set its gap. The melt's height is fixed by an assumed volume for each oxide, which the added thickness mostly repeats.", "note": "This is one small glass. Its step scatters from glass to glass by 0.6 to 1.2 V, depending on the layer, so only the mean of many is a prediction. A state's shares are as the DFT code divides it among the atoms, and another division would give other shares.", "zero_of_the_shifts": "The blank only adds HfO₂ to HfO₂, which should shift nothing, yet its vacuum step lies 0.26 ± 0.05 V from that of the stack with no layer, for an unknown cause. So the zero of these shifts is unsure by about that much, and those from the blank were mostly more negative than the measured ones.", "threshold_shift_of_all_cells_V": {"mean": -0.294, "standard_error": 0.073, "cells": 128, "mean_from_the_stack_with_no_layer": -0.029}, "r2SCAN": {"vacuum_step_hafnia_less_silica_eV": -0.256, "slab_gap_eV": 4.174, "highest_filled_state_shares": {"O": 0.94, "Si": 0.0, "Hf": 0.05, "Lu": 0.0, "La": 0.0}, "lowest_empty_state_shares": {"O": 0.64, "Si": 0.2, "Hf": 0.01, "Lu": 0.08, "La": 0.06}, "threshold_shift_V": -1.566, "largest_force_left_eV_per_angstrom": 0.111, "dopants": {"La": {"effective_coordination_number": 4.94, "oxygen_bond_angstrom": 2.385, "share_of_its_oxygens_on_Si": 0.56, "share_of_its_oxygens_on_Hf": 0.33}, "Lu": {"effective_coordination_number": 5.51, "oxygen_bond_angstrom": 2.244, "share_of_its_oxygens_on_Si": 0.68, "share_of_its_oxygens_on_Hf": 0.52}}, "Si_O_Si_bridges": 38, "oxygens_on_one_Si": 20, "O_O_bonds": 0}, "structure_from_the_learned_potentials": {"cell_angstrom": [10.5, 10.5, 29.0], "elements": "O O Si O O O O O O Si Si Si Si O O Si O Si O O O Si Si O O Si O O Si O O O O Si O Si Si O O Si O O O O O O O O Si O O O Si O O O O Si Si Si Si O Si Si O O O O O Si O O Hf O O Hf O Hf Hf O O O Hf Hf O O Hf O Hf O Hf O O O Hf O Hf O O O O O Hf O O O O O O O O O O O O O O O O Hf O O Hf Hf O O O Hf O O Hf Hf O O O Hf O O Hf Hf O Hf Hf Hf Lu O O O O La O O O O O Lu Lu O O Lu O La Lu Lu", "tags": "11001001010010001110111011101010100111100110100101100101011000010011101021212121212121112222221211111221222211121111211111121122221122221221212211111111111111111111", "positions_angstrom": [[1.695, 9.405, 9.913], [4.411, 8.461, 9.859], [0.344, 5.976, 6.159], [9.718, 9.804, 5.347], [5.379, 1.552, 12.976], [4.152, 6.838, 7.846], [7.251, 0.693, 5.232], [8.807, 7.005, 11.035], [0.529, 8.757, 7.466], [4.557, 0.228, 16.122], [0.458, 9.596, 8.838], [3.5, 6.407, 6.418], [5.572, 5.936, 15.391], [6.832, 5.11, 6.709], [0.654, 3.058, 7.89], [5.507, 4.121, 6.577], [7.061, 0.178, 9.665], [9.451, 8.495, 11.194], [8.009, 5.407, 9.185], [6.113, 8.684, 7.851], [10.025, 4.671, 10.868], [5.144, 3.278, 9.65], [8.584, 5.414, 10.709], [4.323, 5.068, 5.962], [8.393, 9.151, 12.195], [1.623, 9.403, 11.555], [4.89, 5.333, 18.201], [5.189, 3.599, 8.085], [0.204, 2.072, 9.12], [5.562, 2.706, 5.705], [7.551, 5.072, 11.933], [8.28, 10.356, 7.435], [5.88, 1.166, 15.919], [6.818, 10.139, 8.118], [4.544, 0.043, 5.315], [0.852, 3.877, 11.399], [3.836, 5.049, 11.541], [3.966, 6.638, 11.836], [9.64, 9.184, 9.724], [5.759, 1.071, 5.868], [3.595, 9.379, 7.466], [5.77, 8.601, 12.088], [4.797, 4.759, 10.272], [9.48, 6.137, 7.088], [4.356, 4.092, 12.732], [8.721, 3.647, 7.439], [3.735, 7.748, 5.456], [0.43, 8.339, 11.856], [0.486, 8.895, 5.832], [9.146, 1.958, 9.606], [8.206, 2.856, 14.618], [1.92, 6.02, 6.636], [4.563, 8.34, 8.27], [1.077, 7.953, 14.626], [1.916, 9.595, 5.387], [4.098, 2.219, 10.237], [0.292, 7.362, 5.262], [4.381, 8.153, 11.432], [7.71, 1.574, 10.29], [8.717, 0.44, 5.963], [3.476, 9.358, 5.837], [0.119, 4.393, 5.68], [10.071, 3.192, 6.674], [10.207, 7.308, 15.308], [9.642, 1.796, 5.962], [0.574, 0.648, 8.462], [3.122, 8.983, 12.12], [1.06, 2.578, 10.39], [6.668, 2.82, 10.118], [8.234, 5.179, 7.576], [7.921, 1.454, 11.907], [5.866, 0.78, 7.465], [6.605, 5.838, 22.242], [1.435, 2.71, 17.996], [4.856, 6.952, 21.951], [10.347, 6.718, 18.261], [6.604, 4.465, 23.714], [6.401, 6.683, 18.497], [1.358, 3.175, 23.342], [8.459, 0.43, 17.872], [3.107, 4.466, 23.713], [10.121, 8.272, 16.678], [8.356, 8.425, 23.338], [4.797, 3.872, 19.598], [1.359, 9.68, 21.755], [1.177, 0.104, 18.114], [8.33, 4.223, 19.665], [10.084, 0.44, 20.066], [3.105, 5.838, 22.239], [3.106, 9.715, 23.714], [10.106, 0.592, 22.238], [10.106, 4.468, 23.715], [3.106, 2.025, 23.768], [6.606, 7.274, 23.767], [1.093, 9.424, 19.727], [1.358, 4.429, 21.758], [10.172, 1.711, 18.103], [10.174, 5.874, 16.131], [3.118, 0.019, 19.956], [1.324, 0.294, 12.307], [6.558, 0.294, 20.157], [8.354, 4.43, 21.759], [8.356, 3.174, 23.341], [2.99, 2.836, 20.007], [10.106, 2.026, 23.766], [3.105, 7.274, 23.764], [4.856, 1.703, 21.951], [10.106, 7.277, 23.766], [4.579, 2.6, 18.07], [5.579, 6.965, 14.132], [4.027, 6.092, 15.918], [8.354, 9.679, 21.754], [4.571, 7.727, 18.985], [10.227, 5.629, 20.064], [2.755, 8.2, 16.684], [6.905, 8.579, 18.932], [8.356, 6.954, 21.95], [6.742, 5.733, 20.178], [6.287, 4.555, 14.918], [7.838, 1.356, 16.086], [4.578, 9.6, 14.947], [4.635, 10.334, 17.746], [3.04, 1.504, 18.331], [6.606, 0.589, 22.241], [10.016, 3.082, 19.637], [3.067, 5.466, 20.035], [10.105, 9.718, 23.707], [1.357, 8.425, 23.338], [4.856, 9.676, 21.757], [1.358, 1.706, 21.951], [3.164, 6.596, 17.986], [1.427, 4.155, 19.626], [4.857, 4.427, 21.756], [6.607, 2.025, 23.767], [6.607, 9.716, 23.713], [4.857, 8.422, 23.34], [8.918, 7.129, 14.322], [8.356, 1.705, 21.95], [3.106, 0.589, 22.242], [5.022, 9.595, 19.551], [1.356, 6.954, 21.949], [8.305, 9.864, 19.568], [10.105, 5.84, 22.242], [4.857, 3.174, 23.34], [1.212, 9.748, 16.198], [8.665, 3.01, 17.302], [0.765, 3.217, 12.851], [1.448, 5.425, 17.996], [10.254, 1.052, 15.936], [9.904, 1.376, 13.56], [8.073, 0.123, 14.544], [2.244, 4.725, 11.264], [3.025, 0.855, 16.166], [1.65, 7.73, 18.952], [6.702, 3.197, 19.693], [3.414, 7.812, 14.74], [7.376, 7.17, 12.929], [6.692, 6.433, 16.476], [8.404, 5.7, 18.178], [8.324, 4.749, 16.072], [9.774, 8.416, 19.418], [3.278, 1.908, 12.289], [6.66, 10.402, 13.025], [6.521, 3.379, 13.135]]}, "structure_after_r2SCAN": {"cell_angstrom": [10.5, 10.5, 29.0], "elements": "O O Si O O O O O O Si Si Si Si O O Si O Si O O O Si Si O O Si O O Si O O O O Si O Si Si O O Si O O O O O O O O Si O O O Si O O O O Si Si Si Si O Si Si O O O O O Si O O Hf O O Hf O Hf Hf O O O Hf Hf O O Hf O Hf O Hf O O O Hf O Hf O O O O O Hf O O O O O O O O O O O O O O O O Hf O O Hf Hf O O O Hf O O Hf Hf O O O Hf O O Hf Hf O Hf Hf Hf Lu O O O O La O O O O O Lu Lu O O Lu O La Lu Lu", "tags": "11001001010010001110111011101010100111100110100101100101011000010011101021212121212121112222221211111221222211121111211111121122221122221221212211111111111111111111", "positions_angstrom": [[1.713, 9.367, 9.875], [4.409, 8.457, 9.845], [0.344, 5.976, 6.159], [9.718, 9.804, 5.347], [5.388, 1.455, 12.861], [4.152, 6.838, 7.846], [7.251, 0.693, 5.232], [8.866, 6.98, 10.934], [0.529, 8.757, 7.466], [4.777, -0.013, 15.784], [0.458, 9.596, 8.838], [3.5, 6.407, 6.418], [5.688, 5.658, 15.184], [6.832, 5.11, 6.709], [0.654, 3.058, 7.89], [5.507, 4.121, 6.577], [7.051, 0.168, 9.656], [9.448, 8.487, 11.158], [8.0, 5.39, 9.165], [6.113, 8.684, 7.851], [10.113, 4.673, 10.745], [5.158, 3.304, 9.651], [8.66, 5.388, 10.648], [4.323, 5.068, 5.962], [8.361, 9.091, 12.148], [1.653, 9.36, 11.514], [5.167, 5.128, 17.845], [5.189, 3.599, 8.085], [0.192, 2.064, 9.112], [5.562, 2.706, 5.705], [7.663, 5.0, 11.873], [8.28, 10.356, 7.435], [6.066, 0.958, 15.513], [6.818, 10.139, 8.118], [4.544, 0.043, 5.315], [0.916, 3.88, 11.332], [3.878, 5.032, 11.491], [3.902, 6.628, 11.819], [9.63, 9.216, 9.709], [5.759, 1.071, 5.868], [3.595, 9.379, 7.466], [5.795, 8.513, 12.054], [4.889, 4.814, 10.248], [9.48, 6.137, 7.088], [4.406, 4.064, 12.662], [8.721, 3.647, 7.439], [3.735, 7.748, 5.456], [0.43, 8.338, 11.806], [0.486, 8.895, 5.832], [9.127, 1.948, 9.577], [8.363, 2.769, 14.443], [1.92, 6.02, 6.636], [4.563, 8.34, 8.27], [1.302, 7.698, 14.299], [1.916, 9.595, 5.387], [4.07, 2.295, 10.221], [0.292, 7.362, 5.262], [4.399, 8.121, 11.404], [7.702, 1.548, 10.289], [8.717, 0.44, 5.963], [3.476, 9.358, 5.837], [0.119, 4.393, 5.68], [10.071, 3.192, 6.674], [10.44, 7.096, 15.005], [9.642, 1.796, 5.962], [0.574, 0.648, 8.462], [3.15, 8.963, 12.084], [1.055, 2.53, 10.384], [6.665, 2.808, 10.136], [8.234, 5.179, 7.576], [7.925, 1.44, 11.892], [5.866, 0.78, 7.465], [6.878, 5.575, 21.867], [1.71, 2.508, 17.645], [5.129, 6.688, 21.576], [10.61, 6.509, 17.932], [6.877, 4.202, 23.339], [6.665, 6.484, 18.166], [1.63, 2.911, 22.967], [8.69, 0.288, 17.577], [3.38, 4.202, 23.338], [10.366, 8.084, 16.346], [8.629, 8.162, 22.963], [5.093, 3.658, 19.224], [1.632, 9.417, 21.381], [1.465, -0.097, 17.748], [8.602, 3.974, 19.254], [10.36, 0.21, 19.696], [3.378, 5.575, 21.865], [3.378, 9.452, 23.339], [10.379, 0.328, 21.863], [10.379, 4.205, 23.34], [3.379, 1.761, 23.394], [6.879, 7.011, 23.392], [1.37, 9.216, 19.357], [1.63, 4.166, 21.384], [10.455, 1.513, 17.785], [10.443, 5.667, 15.822], [3.388, -0.194, 19.606], [1.384, 0.256, 12.262], [6.825, 0.066, 19.792], [8.627, 4.166, 21.384], [8.629, 2.911, 22.967], [3.284, 2.606, 19.642], [10.379, 1.763, 23.391], [3.378, 7.011, 23.39], [5.129, 1.44, 21.577], [10.379, 7.014, 23.391], [4.841, 2.406, 17.668], [5.678, 6.622, 13.877], [4.138, 5.847, 15.667], [8.627, 9.416, 21.379], [4.837, 7.52, 18.647], [10.488, 5.393, 19.689], [3.001, 8.066, 16.352], [7.161, 8.382, 18.561], [8.628, 6.691, 21.576], [7.0, 5.463, 19.806], [6.369, 4.247, 14.826], [7.989, 1.281, 15.916], [4.963, 9.34, 14.633], [4.862, 10.154, 17.4], [3.312, 1.316, 18.002], [6.878, 0.326, 21.867], [10.316, 2.857, 19.335], [3.342, 5.243, 19.668], [10.378, 9.454, 23.333], [1.63, 8.161, 22.963], [5.128, 9.413, 21.382], [1.63, 1.443, 21.576], [3.411, 6.388, 17.675], [1.695, 3.933, 19.262], [5.13, 4.164, 21.382], [6.88, 1.761, 23.393], [6.88, 9.452, 23.338], [5.129, 8.159, 22.966], [9.096, 6.903, 14.097], [8.629, 1.442, 21.576], [3.378, 0.326, 21.868], [5.288, 9.375, 19.204], [1.628, 6.691, 21.575], [8.572, 9.636, 19.219], [10.378, 5.577, 21.868], [5.13, 2.91, 22.965], [1.426, 9.59, 15.822], [8.914, 2.913, 17.092], [0.847, 3.267, 12.799], [1.713, 5.21, 17.646], [10.509, 0.958, 15.678], [9.98, 1.344, 13.378], [8.293, 0.024, 14.443], [2.306, 4.705, 11.138], [3.255, 0.585, 15.719], [1.909, 7.504, 18.625], [6.973, 2.943, 19.315], [3.596, 7.56, 14.436], [7.463, 7.078, 12.814], [6.863, 6.294, 16.14], [8.645, 5.544, 17.826], [8.528, 4.634, 15.762], [10.047, 8.204, 19.057], [3.291, 1.902, 12.302], [6.592, 10.276, 13.197], [6.6, 3.226, 12.958]]}, "run_times": ["melt and quench of 2 cells with the learned potential PET-MAD, 64 runs (164 atoms): 2,063 to 4,478 s each on 4 vCPUs (AMD EPYC, Intel Xeon).", "r²SCAN relaxation, 128 runs (164 atoms): 134 to 1,118 s each on 16 vCPUs (AMD EPYC, Intel Xeon).", "HSE06 single point, 4 runs (164 atoms): 460 to 933 s each on 16 vCPUs (AMD EPYC, Intel Xeon)."]}